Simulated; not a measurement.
{"formula": "LaNi2In", "space_group": "Pmma", "property": "phonon spectrum", "method": {"name": "harmonic phonons by finite displacements in r²SCAN", "program": "The DFT code for the forces and phonopy 4.13 for the interpolation, with our own scripts for the force constants and sums", "known_error": "In our tests on crystals that r²SCAN makes metals without moments, the entropy at 298 K was typically 2% from the measured one and at worst 13% too low (13 crystals), the highest optical frequency at Γ, without any longitudinal shift, typically 4% and at worst 14% (14), and the zone's boundary wasn't tested."}, "notes": ["The force constants are from frozen waves at 10 distinct wavevectors, on a superlattice that is at least 13 Å across. The softest waves were calculated again with more k-points.", "The electrons are smeared by 0.15 eV, which weakens any anomaly that comes from the Fermi surface.", "The sums over the modes are given whether or not the crystal survives to each temperature, and leave out anharmonicity, thermal expansion and the electrons' part.", "The k-points can move a metal's low modes far: in our tests a denser mesh raised one by half in one metal, and made a large imaginary one real in another.", "An instability that the Fermi surface causes between the calculated wavevectors could be missed, as could a weak one to a uniform strain.", "The Debye temperature is that of a Debye spectrum with the same mean frequency, and can lie far from the usual one, which rests on the sound waves.", "The dispersion's lines are in the reciprocal axes of the conventional cell, and run from Γ up to the wave that doubles the primitive cell. A point with * is interpolated, which is least sure for the lowest branches, and can make a real mode imaginary.", "A negative frequency is an imaginary one.", "Wavevectors q are in the reciprocal axes of the conventional cell."], "structure": {"cell": {"a": 5.264, "b": 4.108, "c": 7.152}, "sites": [["La", "2e", 0.25, 0, 0.2716], ["Ni", "2b", 0, 0.5, 0], ["Ni", "2e", 0.25, 0, 0.8941], ["In", "2f", 0.25, 0.5, 0.6642]], "relaxed_in": "r²SCAN", "starting_structure": "a calculated one from the Materials Project"}, "values": {"has_imaginary_modes": false, "highest_frequency_cm-1": 232, "optical_frequencies_at_gamma_cm-1": [28, 61, 66, 89, 97, 101, 103, 111, 130, 136, 137, 140, 140, 161, 162, 167, 174, 188, 202, 208, 231], "frequencies_at_zone_boundary_cm-1": {"q = (0, 0, 1/2)": [18, 26, 40, 48, 63, 76, 87, 90, 93, 94, 112, 117, 133, 137, 137, 150, 153, 164, 175, 184, 190, 201, 209, 231], "q = (1/2, 0, 0)": [33, 33, 77, 77, 92, 92, 97, 97, 109, 109, 114, 114, 127, 127, 143, 143, 150, 150, 162, 162, 193, 193, 223, 223], "q = (1/2, 1/2, 1/2)": [52, 52, 62, 62, 81, 81, 95, 95, 114, 114, 129, 129, 132, 132, 143, 143, 166, 166, 168, 168, 187, 187, 220, 220], "q = (0, 1/2, 1/2)": [57, 65, 72, 85, 94, 100, 105, 107, 110, 113, 121, 122, 124, 125, 132, 146, 150, 164, 170, 172, 183, 186, 210, 232], "q = (1/2, 1/2, 0)": [59, 59, 73, 73, 76, 76, 98, 98, 115, 115, 124, 124, 128, 128, 144, 144, 168, 168, 170, 170, 189, 189, 220, 220], "q = (1/2, 0, 1/2)": [65, 65, 78, 78, 84, 84, 94, 94, 108, 108, 112, 112, 129, 129, 138, 138, 151, 151, 172, 172, 193, 193, 222, 222], "q = (0, 1/2, 0)": [68, 73, 81, 93, 96, 98, 99, 103, 110, 111, 114, 117, 123, 127, 136, 144, 154, 164, 170, 171, 186, 186, 211, 231]}, "dispersion_cm-1": {"(ζ, 0, 0)": {"ζ = 0": [0, 0, 0, 28, 61, 66, 89, 97, 101, 103, 111, 130, 136, 137, 140, 140, 161, 162, 167, 174, 188, 202, 208, 231], "ζ = 1/8*": [-3, 22, 32, 41, 63, 65, 92, 97, 97, 108, 110, 129, 135, 137, 137, 142, 159, 161, 167, 171, 188, 201, 210, 230], "ζ = 1/4*": [8, 43, 56, 62, 65, 74, 96, 98, 98, 105, 114, 127, 133, 134, 140, 143, 152, 161, 164, 166, 188, 199, 214, 228], "ζ = 3/8*": [20, 46, 62, 81, 85, 86, 97, 98, 99, 103, 117, 122, 127, 132, 143, 144, 144, 157, 161, 164, 190, 196, 219, 226], "ζ = 1/2": [33, 33, 77, 77, 92, 92, 97, 97, 109, 109, 114, 114, 127, 127, 143, 143, 150, 150, 162, 162, 193, 193, 223, 223]}, "(0, ζ, 0)": {"ζ = 0": [0, 0, 0, 28, 61, 66, 89, 97, 101, 103, 111, 130, 136, 137, 140, 140, 161, 162, 167, 174, 188, 202, 208, 231], "ζ = 1/8*": [23, 28, 36, 42, 66, 66, 93, 102, 102, 102, 112, 127, 129, 135, 140, 145, 157, 165, 167, 177, 186, 192, 217, 229], "ζ = 1/4*": [45, 52, 54, 71, 76, 78, 103, 103, 104, 110, 112, 115, 124, 134, 141, 147, 148, 168, 172, 180, 182, 182, 225, 225], "ζ = 3/8*": [62, 64, 78, 83, 84, 98, 105, 108, 110, 111, 112, 114, 116, 135, 135, 142, 152, 167, 171, 175, 180, 185, 217, 230], "ζ = 1/2": [68, 73, 81, 93, 96, 98, 99, 103, 110, 111, 114, 117, 123, 127, 136, 144, 154, 164, 170, 171, 186, 186, 211, 231]}, "(0, 0, ζ)": {"ζ = 0": [0, 0, 0, 28, 61, 66, 89, 97, 101, 103, 111, 130, 136, 137, 140, 140, 161, 162, 167, 174, 188, 202, 208, 231], "ζ = 1/8*": [6, 12, 24, 28, 60, 66, 89, 95, 100, 100, 112, 132, 134, 137, 138, 141, 161, 161, 171, 174, 188, 202, 208, 231], "ζ = 1/4*": [12, 24, 27, 47, 57, 66, 90, 93, 95, 98, 114, 127, 135, 135, 137, 142, 159, 162, 174, 177, 189, 202, 208, 231], "ζ = 3/8*": [16, 27, 34, 52, 62, 69, 89, 91, 91, 96, 117, 118, 133, 137, 137, 146, 156, 164, 175, 182, 189, 201, 209, 231], "ζ = 1/2": [18, 26, 40, 48, 63, 76, 87, 90, 93, 94, 112, 117, 133, 137, 137, 150, 153, 164, 175, 184, 190, 201, 209, 231]}}, "density_of_states": {"bin_width_cm-1": 20, "percent_of_modes": [0, 2, 6, 10, 13, 14, 17, 8, 13, 8, 3, 6]}, "mean_frequency_cm-1": 128, "mean_frequency_by_element_cm-1": {"La": 99, "Ni": 151, "In": 111}, "debye_temperature_of_the_mean_frequency_K": 245, "widest_gap_cm-1": 0, "zero_point_energy_meV_per_atom": 23.8, "vibrational_free_energy_meV_per_atom": {"50 K": 23, "100 K": 17, "200 K": -7, "298 K": -43, "600 K": -196, "1000 K": -460}, "vibrational_entropy_J_per_K_mol_atoms": {"50 K": 5.3, "100 K": 15.5, "200 K": 30.2, "298 K": 39.6, "600 K": 56.8, "1000 K": 69.4}, "isochoric_heat_capacity_J_per_K_mol_atoms": {"50 K": 10.2, "100 K": 18.7, "200 K": 23.1, "298 K": 24.1, "600 K": 24.7, "1000 K": 24.9}, "isochoric_specific_heat_at_298_K_J_per_g_K": 0.259, "mean_on_site_force_constant_N_per_m": {"La": 92, "Ni": 87, "In": 95}, "rms_displacement_along_one_axis_at_298_K_Å": {"La": 0.099, "Ni": 0.102, "In": 0.097}, "rms_displacement_along_one_axis_at_0_K_Å": {"La": 0.038, "Ni": 0.047, "In": 0.04}, "rms_displacement_by_axis_at_298_K_Å": {"La": {"a": 0.093, "b": 0.097, "c": 0.107}, "Ni": {"a": 0.113, "b": 0.083, "c": 0.109}, "In": {"a": 0.099, "b": 0.092, "c": 0.101}}}, "ground_state": {"method": "r²SCAN", "program": "dft", "energy_above_hull_meV_per_atom": 4, "magnetic_order": "none"}, "notes_on_the_results": {"notes": ["The zone's boundary is listed only where a wave doubles the cell. The softest mode there has 37% of its kinetic energy on Ni, 35% on La and 28% on In, and moves the atoms mostly along a. Ni moves furthest.", "The spectrum has no gap wider than 6 cm⁻¹."]}, "run_times": {"this_property": ["r²SCAN single point (8 atoms, 576 k-points): 41 s on 4 vCPUs (Intel Xeon).", "r²SCAN single point, 57 runs: from 18 s (8 atoms, 576 k-points) to 3.1 min (32 atoms, 144 k-points) on 16 vCPUs, summing to 73 min.", "phonopy, phonon spectrum and thermal properties from given force constants (8 atoms): 2 s on 4 vCPUs (Intel Xeon).", "phonopy, phonon density of states from given force constants (8 atoms): 1 s on 4 vCPUs (Intel Xeon).", "phonopy, phonon dispersion from given force constants (8 atoms): 1 s on 4 vCPUs (Intel Xeon).", "Together these used 20 vCPU-hours."]}}